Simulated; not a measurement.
{"formula": "Ca2Ge", "space_group": "Pnma", "property": "point defect", "of": {"defect": "C on Ge's site"}, "method": {"name": "r²SCAN supercell at one k-point, searched from several starting structures in PBEsol, corrected for its size, and set against HSE06's band edges", "program": "VASP 6.6.1, with our DFT code for the band edges and the permittivity, and pydefect 0.10.1 for the correction", "known_error": "This sort of defect wasn't checked systematically, but donors' levels deeper than 0.1 eV were 0.4 eV from measured ones on average, and anion vacancies' 0.6 eV; formation energies were 0.5 eV off for Schottky and Frenkel pairs, nearly all in halides, and a like calculation of neutral oxygen vacancies was 0.8 eV off."}, "notes": ["Charges from +2 to −2 were calculated, in a supercell of 48 atoms whose images lie 11.8 Å apart. There, at one mean-value k-point, away from Γ, VASP relaxed 19 defect structures with PBEsol, and then, with r²SCAN, the best at each charge that the defect held. A relaxation stops, often at its first step in the second functional, once it is predicted to gain under 4 meV more in the first or 8 meV in the second, and that gain is counted. One that runs out of steps may have up to 50 meV left. The size correction (after Kumagai and Oba) uses a static permittivity of 23 to 27 by axis."], "caution": "Some of these results are doubtful; see the notes after them.", "structure": {"cell": {"a": 7.654, "b": 4.832, "c": 9.015}, "sites": [["Ca", "4c", 0.0188, 0.25, 0.1768], ["Ca", "4c", 0.1531, 0.25, 0.5757], ["Ge", "4c", 0.2536, 0.25, 0.8966]], "relaxed_in": "r²SCAN", "starting_structure": "a calculated one from the Materials Project"}, "values": {"host_band_gap_eV": 0.74, "stable_charges": [0], "transition_levels": [], "formation_energy_with_fermi_level_at_valence_band_top_eV": {"+2": 2.34, "+1": 2.32, "0": 1.7}, "formation_energy_with_fermi_level_in_mid_gap_eV": 1.7, "growth_for_these_energies": {"favours_the_defect": "most", "chemical_potentials_from_elements_at_0_K_eV": {"C": -0.47, "Ge": -2.17}, "in_equilibrium_with": ["elemental Ca", "solid Ca₂C₃ from our own calculations"]}}, "ground_state": {"method": "r²SCAN", "program": "our DFT code", "energy_above_hull_meV_per_atom": 0, "magnetic_order": "none"}, "notes_on_the_results": {"notes": ["Aligned by the mean electrostatic potential, HSE06's valence-band top lies 0.06 eV below r²SCAN's, and its conduction-band bottom 0.08 eV above r²SCAN's, whose gap is 0.60 eV with the supercell's settings. Unless it is said below, a deep level stays put while those edges move, so its depth changes by that edge's shift.", "The defect is neutral at every Fermi level, with no level in the gap.", "At a charge of 0, it has 5 Ca at 2.55 to 2.64 Å, where Ge had 9 Ca at 2.99 to 3.58 Å (of which 4 Ca are now 3.60 to 3.99 Å away), and lies 0.4 Å off the site, and one Ca atom has moved 0.7 Å towards the defect's site.", "At a charge of +2 and +1, where it isn't stable, the last carriers may be the band's own, which only so small a cell holds near the defect. An electron that might trap itself beside it wasn't sought. Only the nearest neighbours are listed, so longer bonds may be left out.", "Another form of this crystal is 1 meV per atom lower, so this one may be unstable to a distortion that this supercell can't hold.", "The remaining notes are on the crystal's structure and ground state.", "At its size, the gap in r²SCAN is typically 20 to 40% too narrow, by our tests, and can be under half the real one."]}, "run_times": {"this_property": ["Our DFT code, r²SCAN single point (12 atoms, 45 k-points): 9 s on 4 vCPUs (AMD EPYC).", "Our DFT code, HSE06 single point with band energies (12 atoms, 54 k-points, bands at 3 k-points): 2.9 min on 16 vCPUs (AMD EPYC).", "Our DFT code, r²SCAN single point with band energies (12 atoms, 72 k-points, bands at 4 k-points): 10 s on 4 vCPUs (AMD EPYC).", "Our DFT code, r²SCAN DFPT Γ-point phonons, permittivity and Born charges with their ground state (12 atoms, 120 k-points, further k-points of its own for the field's response): 1.8 min on 16 vCPUs (AMD EPYC).", "pydefect, finite-size charge corrections, 17 runs: 2 s each on 4 vCPUs (AMD EPYC), summing to 34 s.", "Its runs, timed or not, include those on the perfect crystal, and any on an element, but not those behind its hull of competing phases."]}}